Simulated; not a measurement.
{"formula": "MnGeAs2", "space_group": "I-42d", "property": "relaxed structure and ground state", "method": {"name": "rev-vdW-DF2", "program": "VASP 6.6.1", "in_general": "The crystal is relaxed with density functional theory in VASP, a plane-wave PAW code, using rev-vdW-DF2, a nonlocal van der Waals functional, with spin. DFT starts from a learned potential's guess (PET-MAD or PET-OMat) where that lies near the starting structure, and from the starting structure too where the guess goes far. A few collinear magnetic orders are tried wherever a moment survives, and the relaxation keeps the starting symmetry unless such an order lowers it. All this is at 0 K, for perfectly ordered crystals, without zero-point energy, spin–orbit coupling or a Hubbard U. VASP gives the energies, forces and stresses, and our own optimiser moves the atoms and the cell, with the stress corrected for the finite cutoff.", "caveats": ["This functional's exchange is a GGA's, which makes a magnetic insulator's gap far too narrow, or closes it. In our test rev-vdW-DF2 gave NiCl₂ 1.0 eV, where HSE06 gave 4.2."]}, "notes": ["This functional's exchange is a GGA's, which makes a magnetic insulator's gap far too narrow, or closes it. In our test rev-vdW-DF2 gave NiCl₂ 1.0 eV, where HSE06 gave 4.2."], "values": {"volume_Å3_per_atom": 23.17, "density_g_per_cm3": 4.97, "formation_energy_eV_per_atom": 0.044, "band_gap_eV": 0.48, "least_direct_gap_eV": 0.68, "magnetic_order": "antiferromagnetic", "net_spin_moment_μB_per_formula_unit": 0.0, "largest_atomic_spin_moment_μB": 3.66}, "structure": {"cell": {"a": 5.788, "c": 11.062}, "sites": [["Mn", "4a", 0, 0, 0], ["Ge", "4b", 0, 0, 0.5], ["As", "8d", 0.2507, 0.25, 0.125]], "relaxed_in": "rev-vdW-DF2", "starting_structure": "a calculated one from the Alexandria database", "before_relaxation": {"space_group": "I-42d", "cell": {"a": 5.791, "c": 11.388}, "sites": [["Mn", "4a", 0, 0, 0], ["Ge", "4b", 0, 0, 0.5], ["As", "8d", 0.2445, 0.25, 0.125]]}}, "notes_on_the_results": {"notes": ["Relaxed MnGeAs₂: space group I-42d, 8 atoms in the primitive cell, 23.17 Å³ per atom, 4.97 g/cm³", "Neighbours: Mn has 4 As at 2.47 Å [MnAs₄ tetrahedron]. Ge has 4 As at 2.47 Å [GeAs₄ tetrahedron]. As has 2 Ge at 2.47 Å and 2 Mn at 2.47 Å.", "Formation energy: 0.044 eV per atom, from antiferromagnetic γ-Mn (space group I4/mmm, not its usual form), Ge (space group Fd-3m) and grey As (space group R-3m).", "Magnetism: antiferromagnetic, with no net moment. Spins are opposed in all of the Mn–Mn pairs at 4.00 Å and in none at 5.79 Å. The spins form alternating (001) layers, 2.8 Å apart. The moments within atomic spheres, whose radii are about 0.4 of each atom's shortest bond and so grow with it, are Mn ±3.66 μB.", "This is the lowest state found from six collinear starts. On the structure relaxed from parallel spins, rougher runs with fewer k-points give the states these energies in meV per Mn, by the share of Mn–Mn pairs that are opposed: this order (all at 4.03 Å and none at 5.75 Å), −125; 3/4 at 4.03 Å and half at 5.75 Å, −95; half at 4.03 Å and none at 5.75 Å, −43; half at 4.03 Å and all at 5.75 Å, −37; parallel, 0. With each relaxed and with the full k-points, this state lies 161 meV per Mn below parallel spins. The list leaves out further states, from −29 up. In the list, the states at −95, −43, −37 and 0 are metals.", "Band gap (rev-vdW-DF2): 0.48 eV, indirect, from Γ to the zone-boundary point k = (0, 0, 1). The least direct gap is 0.68 eV, at a point near k = (0, 0, 0.33). Here k is in the reciprocal axes of the conventional cell."]}, "run_times": {"this_calculation": ["The learned potential PET-OMat, first guess at the structure, which DFT may not use (8 atoms): 14 s on 4 vCPUs (AMD EPYC).", "VASP, rev-vdW-DF2 single point, 6 runs (8 atoms, spin-polarised): from 47 s (3×3×3 k-mesh, light settings) to 4.9 min (245 k-points) on 16 vCPUs, summing to 13 min.", "VASP, rev-vdW-DF2 single point, 4 runs (16 atoms, 64 k-points, spin-polarised, light settings): 2.7 to 5.4 min each on 32 vCPUs, summing to 15 min.", "The learned potential PET-OMat, finite-difference Hessian to precondition DFT's relaxation, 2 runs (8 atoms): 9 to 10 s each on 4 vCPUs (AMD EPYC).", "VASP, rev-vdW-DF2 relaxation, 2 runs (8 atoms, spin-polarised, 5 steps): 8.5 min (5×5×5 k-mesh) and 10 min (75 k-points) on 16 vCPUs (AMD EPYC).", "VASP, rev-vdW-DF2 single point with band energies (8 atoms, 5×5×5 k-mesh, bands at 123 k-points, spin-polarised): 6.7 min on 16 vCPUs (AMD EPYC).", "Together these used 18 vCPU-hours."]}}